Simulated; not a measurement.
{"fragment": "C2H5", "formula": "C2H5", "covered_by": "O*, 10 in the cell, or 9.8 a nm²", "face": "Ru(0001)", "about": "Part of a network of reactions for the thermal atomic layer deposition of Ru on itself. The slab was cut from the crystal at rev-vdW-DF2's lattice (a = 2.711, c = 4.276 Å), and is 6.4 Å thick, with its lowest 50% of atoms held. In rev-vdW-DF2's tests of this slab with Cl, CO and an adatom, a finer k-mesh than the energies' moved an energy of adsorption by up to 0.01 eV (0.5%), a wider cell (where the site was the same) by 0.01 eV (0.6%), and more held layers by 0.07 eV (3.3%), where the percentages are of those energies' mean size.", "method": "Plane-wave PAW DFT in our DFT code. rev-vdW-DF2 made the structures and vibrations, from starts that learned potentials proposed, and r²SCAN+rVV10, optB88-vdW and RPBE are single points on those structures. optB88-vdW is close kin to rev-vdW-DF2, so their agreement shows little. RPBE has no dispersion, so it binds large fragments too weakly, to the slab and to each other. A star marks what is adsorbed. Energies are electronic, with no zero-point energy unless they say so. PET-MAD ran with D3 dispersion. The slab is Ru64, with its lowest 32 atoms held, in a cell of 1.02 nm² by 22.5 Å, with a dipole correction. Its k-mesh is 2×2 shifted for structures and 3×3 shifted for energies, which are extrapolated from a Gaussian smearing of 0.2 eV. Each energy had a search for lower electronic states. rev-vdW-DF2's also tested for a magnet, and the other methods have spin only where it found one. In a bond or a structure the slab's atoms are marked (s) and the layer's (l), and z is from the slab's highest atom under the layer alone. Atoms count as bonded within 1.22 times the sum of their covalent radii plus 0.1 Å, and hollows of different stacking aren't told apart. Wavenumbers are with the slab held still, so by the reduced mass the stretch of a bond to one of its atoms is too low, by up to about half where that atom is much the lighter. The layer is held still too, so the stretch of a heavy atom's bond to one of its light atoms can be several times too low. The layer's copies are spectators, and whatever the equation names is added to them. Every structure has that same count, which stay whole on the slab but are arranged anew, and its energy is taken against the layer alone, as its own search arranged it, which needn't be the lowest way. What is added can squeeze the spectators into the rest of a small cell, which can cost more than on a wide face at this coverage. Only a metal atom that is added, bare or in a complex, may bond to spectators, and not if one of its ligands is their like. Any other bond to one counts as another species, and so as another step. Whether such a layer would form, or last at a process's temperature, isn't tested here.", "the_layer_alone_in_rev-vdW-DF2": {"copies_by_their_bonds": {"O to 3 Ru": 10}}, "known_errors": ["Against 9 binding energies of H, O and small molecules on Ru, Rh and Ir, derived from measurements, the mean absolute error was 0.33 eV (29% of the mean size) in rev-vdW-DF2, 0.49 (43%) in r²SCAN+rVV10, 0.33 (29%) in optB88-vdW and 0.29 (25%) in RPBE. In rev-vdW-DF2, all of them were too strong. RPBE's error is mostly that of NH₃ and two alkanes, which it binds too weakly or not at all. In rev-vdW-DF2, 7 differences between them of over 0.2 eV (0.61 on average) were 25% off, and 100% had the right sign. So rev-vdW-DF2 missed our pass mark (0.2 eV and 25%, with differences under 50% off and 85% right in sign). Trends between faces are barely tested. No measured case had a halogen, a precursor or a large ligand, or was on Mo or a compound.", "That check is of clean faces. Among spectators only two values were checked, water's binding among O on Ru and CO's barrier to burning among O on Rh (with 0.44 of a layer, against the measured 0.5), and the mean absolute error was 0.18 eV (20% of the mean size) in rev-vdW-DF2, 0.33 (37%) in r²SCAN+rVV10, 0.18 (21%) in optB88-vdW and 0.27 (30%) in RPBE. These are too few for a pass.", "A lower arrangement may exist. A fragment that is no step's reactant has seldom had such a start.", "Of 161 random states and tops on covered faces, a search twice as long from another seed found one lower by over 0.1 eV for 29 (18%), by 1.12 eV at most, and only a higher one for 25. It found one for 1 of the 2 that had none.", "In 14 random cases with no spin in the narrower cells, VASP's r²SCAN+rVV10 gave the saddles' heights over their two ends within 0.008 eV of this program's on average (1.0% of their mean size), and 0.04 eV at worst."], "search": "The learned potential PET-MAD relaxed 72 starts, and then 64 changes to the lowest. Some were set aside, as it bonded to a spectator (10 starts); it broke up (1 start). Another learned potential relaxed the lowest again. DFT relaxed 4 of the proposed structures.", "reaction": "2 CH4(g) → C2H5* + 1.5 H2(g)", "its_energy_eV": {"covered": {"rev-vdW-DF2": 1.22, "r²SCAN+rVV10": 1.18, "optB88-vdW": 1.25, "RPBE": 2.27, "range": "1.09 eV, 74% of their mean size (0.07 eV without RPBE)", "signs": "agree"}, "clean": {"rev-vdW-DF2": 0.74, "r²SCAN+rVV10": 0.72, "optB88-vdW": 0.82, "RPBE": 1.64}}, "rise_from_the_clean_face_eV": {"rev-vdW-DF2": 0.48, "r²SCAN+rVV10": 0.46, "optB88-vdW": 0.43, "RPBE": 0.63, "range": "0.20 eV, 40% of their mean size (0.05 eV without RPBE)", "signs": "agree"}, "in_rev-vdW-DF2": {"bonded": "C to 2 Ru; H to 1 Ru", "bonded_on_the_clean_face": "C to 3 Ru; H to 1 Ru (×2)", "bonds_to_the_slab_Å": {"C1–Ru(s)": [2.19, 2.4], "H3–Ru(s)": [1.94]}, "own_bonds_Å": {"C1–H2": 1.1, "C1–H3": 1.17, "C1–C4": 1.52, "C4–H5": 1.1, "C4–H6": 1.1, "C4–H7": 1.1}, "bader_charge_e": -0.07, "bader_charges_e": {"C1": -0.22, "H2": 0.06, "H3": -0.03, "C4": 0.03, "H5": 0.04, "H6": 0.04, "H7": 0.02}, "work_function_eV": {"the_layer_alone": 6.38, "with_it": 5.82}, "wavenumbers_cm-1": "93 132 197 237 283 390 604 941 965 982 1164 1253 1358 1374 1425 1432 2315 2928 2975 2990 3040", "to_the_nearest_spectators_Å": ["H6–O(l) 2.30", "H2–O(l) 2.62", "H2–O(l) 2.79"], "structure_Å": "C1 0.00 0.00 1.87; H2 -0.98 -0.34 2.24; H3 0.60 -0.99 1.81; C4 0.70 0.86 2.91; H5 0.14 1.80 3.06; H6 1.73 1.12 2.66; H7 0.71 0.32 3.87; Ru(s) -0.56 1.07 0.04; Ru(s) 0.70 -1.15 -0.12; O(l) 3.34 1.84 1.18; O(l) -3.36 -0.43 1.15; O(l) -1.97 -2.73 1.20"}, "run_times": ["a search for a fragment's layers with the learned potential PET-MAD (82 atoms): 707 s on 16 vCPUs (AMD EPYC).", "anneals by molecular dynamics, and relaxations with a learned potential, and not DFT (74 atoms): 107 s on one shared H100.", "relaxations with a learned potential, and not DFT, 2 runs (74 to 81 atoms): 1 s each on one shared H100.", "rev-vdW-DF2 relaxation of a slab in our DFT code, 9 runs (74 to 81 atoms): 36 to 92 s each on 16 vCPUs (AMD EPYC, Intel Xeon).", "rev-vdW-DF2 single point on a slab in our DFT code, with a search for lower electronic states, 4 runs (74 to 81 atoms): 18 to 317 s each on 16 vCPUs (AMD EPYC).", "a search for a fragment's poses with the learned potential PET-MAD (71 atoms): 97 s on 16 vCPUs (AMD EPYC).", "a search for a fragment's poses among spectators with the learned potential PET-MAD (81 atoms): 233 s on 16 vCPUs (AMD EPYC).", "r²SCAN+rVV10 single point on a slab in our DFT code, with a search for lower electronic states, 2 runs (74 to 81 atoms): 125 to 219 s each on 16 vCPUs (AMD EPYC, Intel Xeon).", "optB88-vdW single point on a slab in our DFT code, with a search for lower electronic states, 2 runs (74 to 81 atoms): 40 to 45 s each on 16 vCPUs (AMD EPYC).", "RPBE single point on a slab in our DFT code, with a search for lower electronic states, 2 runs (74 to 81 atoms): 33 to 50 s each on 16 vCPUs (AMD EPYC).", "rev-vdW-DF2 force constants of an adsorbate by finite differences in our DFT code, 2 runs (81 atoms): 512 to 725 s each on 16 vCPUs (Intel Xeon)."]}